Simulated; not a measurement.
{"material": "amorphous TeO₂", "defect": "interstitial O", "method": "These results are calculated by density functional theory, in the hybrid HSE06 unless a key names another functional. The film is modelled by 6 periodic cells, with no surface, which were chosen from 8 for a low energy and a wide gap. First the learned potential PET-MAD-S 1.6 quenched them from the melt at about 50 K/ps, with springs to keep hot anions from pairing. r²SCAN then aged each by keeping whichever of over 100 local disturbances lowered it, and r²SCAN+rVV10 relaxed it to zero stress. Plain r²SCAN then relaxed its atoms once more. Each site is a random hollow of a cell. The film only relaxes about the defect, and isn't melted or annealed with it. The search can move the defect by a bond or more, and to another place at each charge. Our plane-wave PAW DFT code relaxed each charge at fixed volume and spin, first in r²SCAN (500 eV) from distorted starts and from the neighbouring charges' structures, and then in HSE06 (450 eV) from the best of those, at Γ. Spin–orbit coupling and zero-point motion are left out. Charged cells have Kumagai and Oba's correction, and vertical levels that of Gake et al., both in our own code, with the film's dielectric constants from perturbation theory in r²SCAN, at Γ in one to three of its cells.", "known_error": "In our tests, mostly on vacancies, H and main-group guests in oxides and nitrides, a site's thermodynamic level in HSE06 moved by 0.05 eV in VASP at the same structures (root mean square), by 0.2 in a cell four times as large, and by 0.2 with 60% more starts, which moved a mean of six sites by 0.1. Most hardly moved, and a few by 1 eV or more. Those starts moved HSE06's vertical levels by 0.4 eV, and formation energies in both HSE06 and r²SCAN by 0.2, apart from two sites in Si₃N₄. Where we compared them, HSE06's gaps of such cells lay from about 1.5 eV under measured ones (SiO₂ and AlN) to about 1 over (Nb₂O₅), so whether a level near an edge is in a real film's gap isn't settled.", "check_against_measurements": "In HSE06, eleven vertical levels in amorphous oxides were 0.9 eV from measured absorption, photoemission and detrapping energies (root mean square), which misses our bar of 0.6, though an absorption also has the attraction that these leave out. The error in a change was 1.2 eV, against 2.1 for predicting none. HSE06's thermodynamic levels in two silicate glasses failed against redox potentials in melts: under 80% of pairs were in order, and changes were worse than predicting none. A melt compensates each charge and these cells don't, and the errors follow the defect's charge, by about 1 eV for each unit.", "definitions": "A level is the Fermi level at which two relaxed charges are equal in energy, whatever barrier lies between them. A vertical level keeps the atoms of its first charge, and has no attraction between electron and hole. Each method's edges are its own highest filled and lowest empty levels of the same cell with nothing added. They can be tail states, and they and the film's own traps can lie on the miscoordinated atoms that a fast quench leaves. U is the level at which a charge gains an electron less that at which it loses one. It is given only at sites where every carrier is on or beside the defect, so its mean needn't be the difference of the mean levels. A carrier counts as spread if under about half of it lies in a sphere of 15 atoms' volume. So small a cell can't hold a shallow, hydrogen-like state. A state with no unpaired electron is spin-restricted. Each method has its own state of each charge, which is the lowest that it found, except that one with a spread carrier has to be 0.7 eV lower to count, and one with a carrier trapped elsewhere 0.5 eV. Charges that weren't tried can be lower, as the film itself can trap further carriers. A bond is any contact within 0.45 Å of the covalent radii's sum that no third atom bridges at over 80°. Formation energies have the Fermi level at the method's own valence edge, and exchange atoms with O₂ molecules. They leave out what the glass itself gained, where undoing the defect shows a gain.", "charges_tried": ["+1", "0", "−1", "−2"], "sites": 6, "levels": [{"charges": "+1/0", "above_valence_edge_in_hse06_ev": {"mean": 0.61, "standard_deviation": 0.2, "sites": 6}, "below_conduction_edge_in_hse06_ev": {"mean": 3.31, "standard_deviation": 0.16, "sites": 6}, "above_valence_edge_by_site_in_hse06_ev": [0.91, 0.7, 0.68, 0.53, 0.39, 0.43], "above_valence_edge_where_all_carriers_are_on_or_beside_the_defect_in_hse06_ev": {"mean": 0.55, "standard_deviation": 0.14, "sites": 3}, "above_valence_edge_in_r2scan_ev": {"mean": 0.21, "standard_deviation": 0.24, "sites": 6}, "notes_on_hse06": ["At 3 of the 6 sites a carrier lies mainly on the film's atoms beyond the defect's first neighbours at charge +1, in a trap that the film has anyway or that the defect made, or the defect has moved."]}, {"charges": "0/−1", "above_valence_edge_in_hse06_ev": {"mean": 2.16, "standard_deviation": 0.15, "sites": 6}, "below_conduction_edge_in_hse06_ev": {"mean": 1.76, "standard_deviation": 0.14, "sites": 6}, "above_valence_edge_by_site_in_hse06_ev": [2.26, 2.24, 2.25, 1.88, 2.09, 2.24], "above_valence_edge_where_all_carriers_are_on_or_beside_the_defect_in_hse06_ev": {"mean": 2.14, "standard_deviation": 0.16, "sites": 5}, "above_valence_edge_in_r2scan_ev": {"mean": 1.56, "standard_deviation": 0.18, "sites": 6}, "notes_on_hse06": ["At 1 of the 6 sites a carrier lies mainly on the film's atoms beyond the defect's first neighbours at charge −1, in a trap that the film has anyway or that the defect made, or the defect has moved."]}, {"charges": "−1/−2", "above_valence_edge_in_hse06_ev": {"mean": 1.0, "standard_deviation": 0.23, "sites": 6}, "below_conduction_edge_in_hse06_ev": {"mean": 2.92, "standard_deviation": 0.21, "sites": 6}, "above_valence_edge_by_site_in_hse06_ev": [1.38, 0.91, 0.89, 0.7, 1.08, 1.06], "above_valence_edge_where_all_carriers_are_on_or_beside_the_defect_in_hse06_ev": {"mean": 0.99, "standard_deviation": 0.26, "sites": 5}, "above_valence_edge_in_r2scan_ev": {"mean": 0.62, "standard_deviation": 0.21, "sites": 6}, "notes_on_hse06": ["At 1 of the 6 sites a carrier lies mainly on the film's atoms beyond the defect's first neighbours at charge −1, in a trap that the film has anyway or that the defect made, or the defect has moved."]}, {"charges": "0/−2", "above_valence_edge_in_hse06_ev": {"mean": 1.58, "standard_deviation": 0.17, "sites": 6}, "below_conduction_edge_in_hse06_ev": {"mean": 2.34, "standard_deviation": 0.15, "sites": 6}, "above_valence_edge_by_site_in_hse06_ev": [1.82, 1.58, 1.57, 1.29, 1.58, 1.65], "above_valence_edge_in_r2scan_ev": {"mean": 1.09, "standard_deviation": 0.17, "sites": 6}}], "vertical_levels": [{"from_charge": "+1", "to_charge": "0", "above_valence_edge_in_hse06_ev": {"mean": 2.39, "standard_deviation": 0.54, "sites": 5}, "below_conduction_edge_in_hse06_ev": {"mean": 1.53, "standard_deviation": 0.54, "sites": 5}, "above_valence_edge_by_site_in_hse06_ev": [2.47, 2.14, null, 3.24, 2.31, 1.78], "notes_on_hse06": ["At 1 of the 6 sites there is no value, as a carrier lay away from the defect, the orbital nearest the gap wasn't the defect's, the changed state wasn't found on it, or a calculation failed. The mean leaves such sites out."]}, {"from_charge": "0", "to_charge": "−1", "above_valence_edge_in_hse06_ev": {"mean": 3.75, "standard_deviation": 0.02, "sites": 4}, "below_conduction_edge_in_hse06_ev": {"mean": 0.17, "standard_deviation": 0.05, "sites": 4}, "above_valence_edge_by_site_in_hse06_ev": [3.77, 3.77, null, 3.75, null, 3.73], "notes_on_hse06": ["At 2 of the 6 sites there is no value, as a carrier lay away from the defect, the orbital nearest the gap wasn't the defect's, the changed state wasn't found on it, or a calculation failed. The mean leaves such sites out."]}, {"from_charge": "−1", "to_charge": "0", "above_valence_edge_in_hse06_ev": {"mean": 0.31, "standard_deviation": 0.27, "sites": 5}, "below_conduction_edge_in_hse06_ev": {"mean": 3.62, "standard_deviation": 0.24, "sites": 5}, "above_valence_edge_by_site_in_hse06_ev": [0.56, 0.52, 0.39, 0.16, -0.09, null], "notes_on_hse06": ["At 1 of the 6 sites it lies within the valence band.", "At 1 of the 6 sites there is no value, as a carrier lay away from the defect, the orbital nearest the gap wasn't the defect's, the changed state wasn't found on it, or a calculation failed. The mean leaves such sites out."]}, {"from_charge": "−1", "to_charge": "−2", "above_valence_edge_in_hse06_ev": {"mean": 2.54, "standard_deviation": 0.17, "sites": 5}, "below_conduction_edge_in_hse06_ev": {"mean": 1.38, "standard_deviation": 0.13, "sites": 5}, "above_valence_edge_by_site_in_hse06_ev": [2.85, 2.48, 2.47, 2.43, 2.49, null], "notes_on_hse06": ["At 1 of the 6 sites there is no value, as a carrier lay away from the defect, the orbital nearest the gap wasn't the defect's, the changed state wasn't found on it, or a calculation failed. The mean leaves such sites out."]}, {"from_charge": "−2", "to_charge": "−1", "above_valence_edge_in_hse06_ev": {"mean": 0.1, "standard_deviation": 0.02, "sites": 2}, "below_conduction_edge_in_hse06_ev": {"mean": 3.84, "standard_deviation": 0.07, "sites": 2}, "above_valence_edge_by_site_in_hse06_ev": [0.11, null, null, null, 0.09, null], "notes_on_hse06": ["At 4 of the 6 sites there is no value, as a carrier lay away from the defect, the orbital nearest the gap wasn't the defect's, the changed state wasn't found on it, or a calculation failed. The mean leaves such sites out."]}], "u_by_charge_in_hse06_ev": {"0": {"mean": 1.45, "standard_deviation": 0.13, "sites": 2}, "−1": {"mean": -1.15, "standard_deviation": 0.2, "sites": 5}}, "states_in_hse06": [{"charge": "+1", "sites_by_where_its_carriers_lie": {"some trapped elsewhere in the film": 3, "on or beside the defect": 3}, "sites_where_it_is_the_lowest_of_the_charges_tried_somewhere_in_the_gap": 6, "sites_by_unpaired_electrons": {"1": 6}, "sites_by_element_with_most_spin": {"Te": 5, "O": 1}, "sites_with_a_hexavalent_Te": 5, "sites_with_a_new_bond_between_anions": {"O–O": 1}, "formation_energy_in_hse06_ev": {"mean": -0.39, "standard_deviation": 0.26, "sites": 6}, "formation_energy_in_r2scan_ev": {"mean": -0.21, "standard_deviation": 0.35, "sites": 6}}, {"charge": "0", "sites_by_where_its_carriers_lie": {"on or beside the defect": 6}, "sites_where_it_is_the_lowest_of_the_charges_tried_somewhere_in_the_gap": 6, "sites_by_unpaired_electrons": {"0": 6}, "sites_with_a_hexavalent_Te": 5, "formation_energy_in_hse06_ev": {"mean": 0.22, "standard_deviation": 0.25, "sites": 6}, "formation_energy_in_r2scan_ev": {"mean": 0.0, "standard_deviation": 0.26, "sites": 6}}, {"charge": "−1", "sites_by_where_its_carriers_lie": {"on or beside the defect": 5, "some trapped elsewhere in the film": 1}, "sites_where_it_is_the_lowest_of_the_charges_tried_somewhere_in_the_gap": 0, "sites_by_unpaired_electrons": {"1": 6}, "sites_by_element_with_most_spin": {"Te": 5, "O": 1}, "formation_energy_in_hse06_ev": {"mean": 2.38, "standard_deviation": 0.23, "sites": 6}, "formation_energy_in_r2scan_ev": {"mean": 1.56, "standard_deviation": 0.24, "sites": 6}}, {"charge": "−2", "sites_where_it_is_the_lowest_of_the_charges_tried_somewhere_in_the_gap": 6, "sites_by_unpaired_electrons": {"0": 6}, "formation_energy_in_hse06_ev": {"mean": 3.39, "standard_deviation": 0.38, "sites": 6}, "formation_energy_in_r2scan_ev": {"mean": 2.18, "standard_deviation": 0.38, "sites": 6}}], "film": {"cells": 6, "atoms_in_a_cell": {"O": 68, "Te": 34}, "atoms_of_all_its_cells_by_number_of_bonds_in_r2scan": {"O": {"1": 22, "2": 363, "3": 23}, "Te": {"3": 36, "4": 129, "5": 39}}, "density_in_r2scan_rvv10_g_per_cm3": 5.56, "static_dielectric_constant_in_r2scan": 26.13, "electronic_dielectric_constant_in_r2scan": 4.64, "gap_in_hse06_ev": 3.92, "gap_in_r2scan_ev": 3.1, "cells_found_to_trap_one_hole_stably_with_nothing_added_in_hse06": "6 of 6", "level_of_that_hole_above_valence_edge_in_hse06_ev": {"mean": 0.71, "standard_deviation": 0.07, "sites": 6}, "cells_found_to_trap_one_electron_stably_with_nothing_added_in_hse06": "6 of 6", "level_of_that_electron_above_valence_edge_in_hse06_ev": {"mean": 3.03, "standard_deviation": 0.13, "sites": 6}}, "run_times": ["a batch of r²SCAN relaxations in our DFT code, 173 runs (102 to 103 atoms): 14 to 1,311 s each on 16 vCPUs (AMD EPYC, Intel Xeon).", "a batch of HSE06 relaxations in our DFT code, 51 runs (2 to 103 atoms): 22 to 743 s each on 16 vCPUs (AMD EPYC, Intel Xeon).", "a batch of HSE06 single points in our DFT code, 6 runs (103 atoms): 108 to 277 s each on 16 vCPUs (AMD EPYC)."]}